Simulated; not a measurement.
{"material": "amorphous In₀.₆Y₀.₄O₁.₅ on GaN", "family": "amorphous insulators on GaN and silicon carbide", "design": {"channel": "GaN", "host": "In", "guest": "Y", "share": 0.4, "nitrogen": 0}, "what": "one cell of amorphous In₀.₆Y₀.₄O₁.₅", "formula": "In25Y17O63", "method": "Quenched from the melt with the learned potential PET-MAD, which also gave the vibrations, and relaxed with its cell in r²SCAN (our DFT code). The gap with vibrations is from one snapshot, so its difference from the gap at rest is noisy. A gap is at Γ. It passes over one filled level for every 20 anions, and up to as many empty ones that are spread over fewer than ten atoms. The optical permittivity is from r²SCAN in VASP.", "check_against_measurements": {"summary": "Barriers for holes were compared with 18 photoemission values from three groups, mostly of simple oxides on GaN. A change of insulator within one group's values was 0.63 eV off, against 1.03 eV for predicting no change, but among the metal oxides alone it was hardly better than predicting no change. Barriers for electrons failed the same check (1.6 eV off, no better than no change), and oxynitrides, the interface's own dipole and the other properties are unchecked.", "properties": {"barrier for holes": {"bar": "missed, with an error in a change of 0.63 eV, where 0.5 was allowed and predicting no change gives 1.03", "least_change_taken_as_resolved": "0.65 eV"}}, "failed": {"barrier for electrons": "an error in a change of 1.63 eV, against a bar of 0.50 and 1.60 for predicting no change"}}, "known_limit": "Against 12 measured cases on GaN and SiC, ten of this method's conduction edges were within about 0.8 eV, as often high as low. MgO's was about 3 eV too low, and that of an oxide of Al and Ti 1.5 eV too high. So a change in the barrier for electrons between insulators was no better than predicting none.", "caveats": ["By our own rule, a cell is partly crystallised if its cations' strongest Bragg peak is over half a perfect crystal's. Glassy ones have 0.15 to 0.4 of it, and some lie between.", "The hybrid's gaps of these glasses can miss those of real films by about 2 eV either way. Silica's is 9.9 eV against a measured 8.9 (Afanas'ev and Stesmans, 2000), and MgO's barriers on GaN are 2.3 eV for holes and 0.1 for electrons, against a measured 1.2 and 2.8 (Supardan and colleagues, 2019)."], "quench_ps": 13.8, "partly_crystallised": false, "density_g_cm3": 5.971, "optical_permittivity_zz": 4.08, "gap_ev": {"r2scan": 2.342, "hse06": 3.298, "dielectric_dependent_pbe0": 3.984, "dielectric_dependent_pbe0_with_vibrations": 3.775}, "cations": {"In": {"anions_around": 5.28, "median_bond_angstrom": 2.145}, "Y": {"anions_around": 6.588, "median_bond_angstrom": 2.331}}, "largest_force_left_ev_angstrom": 0.032, "structure_from_learned_potential": {"lattice_angstrom": [[11.488, 0.0, 0.0], [0.0, 11.488, 0.0], [0.0, 0.0, 11.488]], "sites_fractional": [["O", 0.6921, 0.8234, 0.3864], ["O", 0.7145, 0.4487, 0.9469], ["O", 0.0866, 0.3413, 0.6553], ["O", 0.7616, 0.7839, 0.9191], ["O", 0.6376, 0.0288, 0.2378], ["O", 0.1881, 0.3499, 0.1164], ["Y", 0.3338, 0.8557, 0.3709], ["Y", 0.1759, 0.3346, 0.4764], ["In", 0.1975, 0.6008, 0.9522], ["O", 0.48, 0.849, 0.4964], ["In", 0.7174, 0.6266, 0.9973], ["O", 0.2416, 0.9415, 0.5298], ["O", 0.1605, 0.8962, 0.2755], ["Y", 0.8907, 0.1469, 0.4694], ["Y", 0.2235, 0.8291, 0.1053], ["O", 0.2674, 0.2389, 0.817], ["In", 0.9123, 0.2976, 0.703], ["Y", 0.2679, 0.4893, 0.2273], ["O", 0.7439, 0.2715, 0.7797], ["O", 0.4083, 0.2039, 0.0798], ["In", 0.0836, 0.618, 0.4172], ["In", 0.4838, 0.037, 0.1381], ["In", 0.6253, 0.8979, 0.8707], ["O", 0.753, 0.037, 0.5448], ["O", 0.905, 0.3462, 0.0719], ["O", 0.3165, 0.3082, 0.3363], ["In", 0.3156, 0.0747, 0.9068], ["O", 0.0606, 0.6288, 0.6024], ["O", 0.9682, 0.1052, 0.6892], ["O", 0.7107, 0.538, 0.5767], ["In", 0.8749, 0.6114, 0.605], ["O", 0.9337, 0.9969, 0.3549], ["O", 0.879, 0.0666, 0.022], ["O", 0.5375, 0.8042, 0.7379], ["Y", 0.0054, 0.318, 0.2197], ["O", 0.493, 0.5614, 0.6722], ["In", 0.3619, 0.6141, 0.5376], ["O", 0.8754, 0.4871, 0.7498], ["O", 0.8402, 0.3157, 0.5364], ["In", 0.1306, 0.5105, 0.7213], ["O", 0.4472, 0.5018, 0.1534], ["O", 0.9706, 0.2536, 0.8728], ["O", 0.5711, 0.8873, 0.0491], ["Y", 0.5173, 0.3651, 0.0205], ["In", 0.2697, 0.1838, 0.1956], ["In", 0.9959, 0.053, 0.8823], ["In", 0.4723, 0.7161, 0.0689], ["O", 0.5411, 0.6114, 0.9344], ["O", 0.911, 0.65, 0.4186], ["O", 0.1938, 0.6283, 0.1265], ["Y", 0.1257, 0.8194, 0.6839], ["O", 0.2972, 0.5183, 0.8191], ["In", 0.1418, 0.2903, 0.9456], ["Y", 0.1643, 0.1415, 0.6697], ["O", 0.9736, 0.8933, 0.7963], ["O", 0.0907, 0.6866, 0.831], ["O", 0.8688, 0.8392, 0.2036], ["O", 0.4959, 0.0736, 0.5746], ["O", 0.3293, 0.7392, 0.9513], ["O", 0.9977, 0.8765, 0.5424], ["O", 0.8607, 0.2221, 0.2959], ["O", 0.7871, 0.7713, 0.6239], ["In", 0.9474, 0.7709, 0.9335], ["In", 0.6767, 0.3767, 0.4857], ["O", 0.0916, 0.458, 0.8991], ["O", 0.4773, 0.0356, 0.8234], ["O", 0.3067, 0.7398, 0.6638], ["O", 0.328, 0.9849, 0.0639], ["Y", 0.6568, 0.4459, 0.7548], ["O", 0.0872, 0.1621, 0.4856], ["In", 0.8745, 0.8266, 0.396], ["Y", 0.3993, 0.9278, 0.6605], ["O", 0.7279, 0.0216, 0.7921], ["Y", 0.6064, 0.9949, 0.4344], ["O", 0.2549, 0.6601, 0.3904], ["O", 0.5087, 0.6036, 0.4313], ["O", 0.3948, 0.7911, 0.209], ["Y", 0.6009, 0.1534, 0.719], ["Y", 0.9833, 0.9941, 0.1653], ["O", 0.0992, 0.4508, 0.3391], ["O", 0.639, 0.6764, 0.1591], ["In", 0.425, 0.194, 0.4442], ["O", 0.0567, 0.877, 0.0296], ["In", 0.9125, 0.4626, 0.9326], ["O", 0.9001, 0.6181, 0.0174], ["O", 0.2295, 0.9822, 0.7617], ["O", 0.3092, 0.2349, 0.5778], ["O", 0.6754, 0.4133, 0.3081], ["O", 0.0992, 0.1486, 0.2329], ["In", 0.5733, 0.5541, 0.2764], ["In", 0.1035, 0.9889, 0.4231], ["Y", 0.3806, 0.3695, 0.7082], ["In", 0.8484, 0.9416, 0.6698], ["O", 0.3912, 0.0579, 0.3129], ["In", 0.42, 0.6678, 0.8018], ["Y", 0.6132, 0.7146, 0.5621], ["O", 0.2611, 0.4735, 0.5789], ["O", 0.1415, 0.1109, 0.9748], ["O", 0.5586, 0.327, 0.6154], ["Y", 0.7953, 0.2254, 0.9664], ["In", 0.6951, 0.8548, 0.1912], ["O", 0.5145, 0.3304, 0.8397], ["In", 0.69, 0.2303, 0.2491], ["O", 0.6434, 0.2392, 0.0801], ["O", 0.6047, 0.2051, 0.4056]]}, "structure_after_r2scan": {"lattice_angstrom": [[11.57, -0.142, 0.042], [-0.142, 11.268, -0.18], [0.042, -0.18, 11.502]], "sites_fractional": [["O", 0.6837, 0.8231, 0.389], ["O", 0.7092, 0.4583, 0.9581], ["O", 0.0782, 0.3419, 0.6505], ["O", 0.7652, 0.7864, 0.898], ["O", 0.6379, 0.0302, 0.242], ["O", 0.1842, 0.3683, 0.1129], ["Y", 0.3266, 0.8556, 0.3773], ["Y", 0.1727, 0.3353, 0.4699], ["In", 0.1898, 0.5984, 0.9559], ["O", 0.4688, 0.8419, 0.5035], ["In", 0.7166, 0.6424, 0.9968], ["O", 0.2346, 0.9548, 0.5471], ["O", 0.1658, 0.915, 0.2703], ["Y", 0.8788, 0.1475, 0.4672], ["Y", 0.2313, 0.8354, 0.1039], ["O", 0.2643, 0.2477, 0.8197], ["In", 0.9092, 0.2951, 0.6985], ["Y", 0.2664, 0.5038, 0.233], ["O", 0.7531, 0.2748, 0.7876], ["O", 0.4173, 0.2022, 0.0883], ["In", 0.0777, 0.6323, 0.4201], ["In", 0.4773, 0.0233, 0.1511], ["In", 0.6188, 0.8995, 0.8771], ["O", 0.7258, 0.0518, 0.5647], ["O", 0.9299, 0.323, 0.0374], ["O", 0.3148, 0.3067, 0.3312], ["In", 0.334, 0.1002, 0.9137], ["O", 0.0538, 0.6196, 0.605], ["O", 0.9493, 0.0964, 0.6399], ["O", 0.7027, 0.5445, 0.5847], ["In", 0.8722, 0.6025, 0.6006], ["O", 0.9268, 0.9848, 0.3746], ["O", 0.9076, 0.0478, 0.0247], ["O", 0.5374, 0.8115, 0.7356], ["Y", 0.9966, 0.3268, 0.2137], ["O", 0.4869, 0.5634, 0.6731], ["In", 0.3627, 0.617, 0.5381], ["O", 0.8641, 0.4899, 0.7521], ["O", 0.8343, 0.3248, 0.5342], ["In", 0.1323, 0.511, 0.7203], ["O", 0.4487, 0.5122, 0.1506], ["O", 0.008, 0.1939, 0.8383], ["O", 0.5773, 0.8816, 0.0534], ["Y", 0.5366, 0.3611, 0.0246], ["In", 0.2546, 0.2036, 0.1755], ["In", 0.0548, 0.0229, 0.9075], ["In", 0.4697, 0.7046, 0.0752], ["O", 0.5464, 0.6227, 0.9259], ["O", 0.8979, 0.6244, 0.4152], ["O", 0.1921, 0.6364, 0.13], ["Y", 0.1222, 0.8124, 0.6732], ["O", 0.2916, 0.5176, 0.8223], ["In", 0.1279, 0.2951, 0.9445], ["Y", 0.147, 0.1483, 0.6732], ["O", 0.9764, 0.8951, 0.7843], ["O", 0.0942, 0.6896, 0.8312], ["O", 0.8676, 0.8328, 0.2086], ["O", 0.484, 0.0779, 0.5765], ["O", 0.3308, 0.7316, 0.9581], ["O", 0.0463, 0.8151, 0.486], ["O", 0.8577, 0.2167, 0.285], ["O", 0.8032, 0.786, 0.6004], ["In", 0.9483, 0.7713, 0.9218], ["In", 0.6707, 0.3807, 0.4843], ["O", 0.0756, 0.4588, 0.8917], ["O", 0.4815, 0.0423, 0.82], ["O", 0.3015, 0.743, 0.6693], ["O", 0.3445, 0.9748, 0.0439], ["Y", 0.653, 0.4535, 0.7615], ["O", 0.0846, 0.1648, 0.4795], ["In", 0.8673, 0.8073, 0.4019], ["Y", 0.3912, 0.9347, 0.6674], ["O", 0.7286, 0.0344, 0.8184], ["Y", 0.5917, 0.9951, 0.4362], ["O", 0.2579, 0.6574, 0.3901], ["O", 0.5123, 0.5952, 0.4358], ["O", 0.3982, 0.8018, 0.2119], ["Y", 0.6081, 0.154, 0.7089], ["Y", 0.9851, 0.9901, 0.1817], ["O", 0.0991, 0.4567, 0.3385], ["O", 0.6394, 0.6778, 0.1613], ["In", 0.4153, 0.1932, 0.4432], ["O", 0.0654, 0.8769, 0.0256], ["In", 0.8969, 0.4649, 0.9328], ["O", 0.8976, 0.6265, 0.0189], ["O", 0.2101, 0.9939, 0.7846], ["O", 0.3011, 0.2375, 0.5777], ["O", 0.6761, 0.4129, 0.3032], ["O", 0.089, 0.1657, 0.2373], ["In", 0.5769, 0.5553, 0.2776], ["In", 0.1015, 0.9877, 0.4283], ["Y", 0.3797, 0.3705, 0.7104], ["In", 0.8354, 0.9567, 0.6857], ["O", 0.41, 0.0367, 0.3309], ["In", 0.4157, 0.6708, 0.8041], ["Y", 0.6133, 0.7201, 0.5633], ["O", 0.2611, 0.4744, 0.5813], ["O", 0.1744, 0.1305, 0.0118], ["O", 0.5637, 0.3291, 0.624], ["Y", 0.809, 0.181, 0.9516], ["In", 0.6963, 0.8571, 0.1988], ["O", 0.5139, 0.3354, 0.8451], ["In", 0.6862, 0.2248, 0.2446], ["O", 0.6633, 0.2288, 0.0685], ["O", 0.5962, 0.2108, 0.4039]]}, "run_times": ["r²SCAN and HSE06 on the channel's crystal in our DFT code (4 atoms): 11 s on 16 vCPUs (Intel Xeon).", "melt, quench and vibrations of the glass with PET-MAD, 6 runs (105 atoms): 1,404 to 2,245 s each on 4 vCPUs (AMD EPYC).", "r²SCAN relaxation of the glass in our DFT code, 6 runs (105 atoms): 129 to 662 s each on 16 vCPUs (AMD EPYC, Intel Xeon).", "levels of the glass in our DFT code, once with HSE06 and twice with dielectric-dependent PBE0, 6 runs (105 atoms): 390 to 559 s each on 16 vCPUs (Intel Xeon).", "melt and quench of the insulator on the channel with PET-MAD, 10 runs (292 atoms): 1,237 to 1,645 s each on 16 vCPUs (AMD EPYC).", "r²SCAN relaxation of the stack in our DFT code, 10 runs (382 atoms): 281 to 666 s each on 16 vCPUs (AMD EPYC, Intel Xeon)."]}